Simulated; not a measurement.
{"title": "Te in place of As, by its depth in GaAs(110)", "sort": "surface segregation", "process": "epitaxy on GaAs from the vapour, or its doping, pretreatment or contamination", "equation": "Te (deep) + As (shallow) → Te (shallow) + As (deep)", "surface": "GaAs(110): unreconstructed, and the face of cleavage rather than the usual one of growth. It is clean.", "series": [{"series": "surface segregation, as the dopant changes (its sublattice: anion sites; crystal: GaAs; face: (110); cover: none)", "what_changes": "the dopant", "here": "Te"}, {"series": "surface segregation, as the face changes (dopant: Te; its sublattice: anion sites; crystal: GaAs; cover: none)", "what_changes": "the face", "here": "(110)"}, {"series": "surface segregation, as the crystal changes (dopant: Te; its sublattice: anion sites; face: (110); cover: none)", "what_changes": "the crystal", "here": "GaAs"}], "method": {"slab": "The slab has 9 atomic layers, and was built at the bulk's r²SCAN+rVV10 lattice constants. Its lowest layer is held, as is the underside's ending of H. The top's reconstruction and cover were chosen, and weren't tested against others. The dopant was relaxed from the lattice's sites, and from those with four neighbours in the lattice also with one bond stretched. No other form, such as an interstitial, was searched for. For this record DFT relaxed all but the 24 held atoms of the slab's 120 (Ga₅₄As₅₃H₁₂Te), in a periodic cell of 11.98 by 11.30 Å at 90° (1.35 nm²) that is 30 Å high.", "dft": "Plane-wave PAW DFT in our DFT code, with a cutoff of 510 eV (around which the plane waves fade out), a 2×2 mesh of k-points shifted from Γ by 0.5 and 0.5 of a step, Gaussian smearing of 0.02 eV and a dipole correction. Structures were converged on r²SCAN+rVV10's own forces, to 0.03 eV/Å unless a doubt says otherwise, by our optimiser, in which a learned potential only chooses the next point. Each energy is then a single point with a search for lower electronic states, magnetic ones included. The values in HSE06-D3(BJ), rev-vdW-DF2 and RPBE are such single points on r²SCAN+rVV10's structures, and not those methods' own minima or saddles. RPBE has no dispersion term, so can put a state that dispersion binds, as it does a large adsorbed molecule, far too high. The values on a finer k-mesh are single points on the same structures.", "search": "Each slab was relaxed by DFT from the built lattice, with no search for rebuilt forms, so a lower form may exist.", "warnings": "The optimiser's points go through the program's interface for dynamics, which can warn of a trajectory's energy whenever the search jumps to an unrelated structure. A real change of electronic state at a given structure shows against its single point, and is then listed as a doubt."}, "known_errors": ["This sort of step missed our check against measurements. Against 6 measured segregation enthalpies on Si(001) and Ge(001), r²SCAN+rVV10 was off by 0.29 eV on average (53% of their mean size), and too low in 4. On the same structures the error was 0.30 eV (53%) in HSE06-D3(BJ), 0.26 eV (47%) in rev-vdW-DF2, 0.28 eV (51%) in RPBE. Of 9 differences over 0.3 eV between those cases, r²SCAN+rVV10 had the right sign in 8, and was off by 0.39 eV (72%) on average. The references are all one laboratory's, from growth that may not have reached equilibrium, and no compound was checked.", "On our structures, mostly of non-metals, VASP's single points repeated 133 of r²SCAN+rVV10's barriers to 0.008 eV on average (1% of their mean size), and 159 reaction energies to 0.012 eV (1%). A finer k-mesh moved such values by under 0.01 eV on average (under 1%), and by 0.17 eV at most.", "Segregation energies can depend more on the k-mesh than that average, where the dopant gives a carrier. A dopant can also give its carrier to the surface's own states, and its energy then needn't have levelled off by the deep reference's layer.", "Energies are electronic ones, extrapolated to no smearing, with no zero-point, thermal or entropy terms and no spin–orbit coupling. They hold for this slab and coverage, and the slab's size wasn't varied for this case."], "doubts": ["Some of these results are doubtful; see the notes after them."], "values": [{"quantity": "segregation energy to the top atomic layer", "definition": "The neutral slab's energy with the Te atom there, less that with it in the sixth atomic layer, so it's negative where the shallower site is favoured. There is one Te atom to 135 Å² of the face, so neither state is the dilute bulk's. A state whose carrier was spread out was also relaxed from the structure and moments of one in which it's trapped.", "eV": {"r²SCAN+rVV10": -1.11, "HSE06-D3(BJ)": -1.07, "rev-vdW-DF2": -0.98, "RPBE": -1.02, "r²SCAN+rVV10 on a finer k-mesh": -1.07}, "agreement": "The slab's 3 methods with dispersion agree on the sign, and span 0.13 eV, or 12% of r²SCAN+rVV10's value. RPBE, without dispersion, has the same sign as r²SCAN+rVV10."}, {"quantity": "segregation energy to the second atomic layer", "definition": "As for the value before, at this site.", "eV": {"r²SCAN+rVV10": -0.42, "HSE06-D3(BJ)": -0.39, "rev-vdW-DF2": -0.39, "RPBE": -0.45, "r²SCAN+rVV10 on a finer k-mesh": -0.38}, "agreement": "The slab's 3 methods with dispersion agree on the sign, and span 0.03 eV, or 7% of r²SCAN+rVV10's value. RPBE, without dispersion, has the same sign as r²SCAN+rVV10."}, {"quantity": "segregation energy to the third atomic layer", "definition": "As for the value before, at this site.", "eV": {"r²SCAN+rVV10": -0.36, "HSE06-D3(BJ)": -0.37, "rev-vdW-DF2": -0.33, "RPBE": -0.36, "r²SCAN+rVV10 on a finer k-mesh": -0.34}, "agreement": "The slab's 3 methods with dispersion agree on the sign, and span 0.04 eV, or 11% of r²SCAN+rVV10's value. RPBE, without dispersion, has the same sign as r²SCAN+rVV10."}, {"quantity": "segregation energy to the fourth atomic layer", "definition": "As for the value before, at this site.", "eV": {"r²SCAN+rVV10": -0.2, "HSE06-D3(BJ)": -0.22, "rev-vdW-DF2": -0.18, "RPBE": -0.19, "r²SCAN+rVV10 on a finer k-mesh": -0.19}, "agreement": "The slab's 3 methods with dispersion agree on the sign, and span 0.04 eV, or 20% of r²SCAN+rVV10's value. RPBE, without dispersion, has the same sign as r²SCAN+rVV10."}], "notes": ["HSE06-D3(BJ)'s values are less sure, since the program warned of the state “Te in the third atomic layer”, the state “Te in the fourth atomic layer” and the state “Te in the sixth atomic layer” (gap may close)."], "states": {"about": "All of these are r²SCAN+rVV10's, unless a key names another method. An atom's number is its place in the cell, and a bonded neighbour is any atom within about 1.3 times the sum of the covalent radii, which at a saddle can be a mere contact. Atoms' moments are Hirshfeld's. A slab's gap and edges are those of the whole thin slab at its k-points, surface states and underside included, so they aren't the material's own. Those points omit Γ, so they can overstate even the slab's gap, and serve only to compare states. The dipole is the whole cell's, and is positive where its positive end is on top.", "each": [{"state": "Te in the top atomic layer", "formula": "Ga₅₄As₅₃H₁₂Te", "forms_relaxed_by_dft": 1, "bonded_neighbours_Å": {"Te2": "Ga4 2.61, Ga14 2.66, Ga5 2.75"}, "bader_charges_e": {"Te2": -0.52}, "moments_muB": {"cell": 1.0, "Ga5": 0.49}, "gap_eV": {"r²SCAN+rVV10": 0.87, "HSE06-D3(BJ)": 1.13}, "band_edges_from_the_vacuum_eV": {"r²SCAN+rVV10": {"highest_filled": -4.63, "lowest_empty": -3.76}, "HSE06-D3(BJ)": {"highest_filled": -4.69, "lowest_empty": -3.56}}, "dipole_e_Å": -0.14, "positions_Å": "Te2 4.00 1.21 23.53; Ga4 1.82 2.42 22.79; Ga5 6.22 2.83 23.34; Ga14 4.00 -0.13 21.23"}, {"state": "Te in the second atomic layer", "formula": "Ga₅₄As₅₃H₁₂Te", "forms_relaxed_by_dft": 2, "bonded_neighbours_Å": {"Te17": "Ga29 2.65, Ga20 2.66, Ga21 2.66, Ga5 2.78"}, "bader_charges_e": {"Te17": -0.54}, "moments_muB": {"cell": 1.0, "Ga5": 0.48}, "gap_eV": {"r²SCAN+rVV10": 0.78, "HSE06-D3(BJ)": 1.03}, "band_edges_from_the_vacuum_eV": {"r²SCAN+rVV10": {"highest_filled": -4.65, "lowest_empty": -3.87}, "HSE06-D3(BJ)": {"highest_filled": -4.7, "lowest_empty": -3.67}}, "dipole_e_Å": -0.24, "positions_Å": "Ga5 5.99 2.45 23.60; Te17 5.99 4.07 21.35; Ga20 3.88 5.69 21.35; Ga21 8.10 5.69 21.35; Ga29 5.99 2.64 19.11"}, {"state": "Te in the third atomic layer", "formula": "Ga₅₄As₅₃H₁₂Te", "forms_relaxed_by_dft": 3, "bonded_neighbours_Å": {"Te26": "Ga38 2.67, Ga29 2.67, Ga28 2.67, Ga14 2.76"}, "bader_charges_e": {"Te26": -0.57}, "moments_muB": {"cell": 1.0}, "gap_eV": {"r²SCAN+rVV10": 0.21, "HSE06-D3(BJ)": 0.34}, "band_edges_from_the_vacuum_eV": {"r²SCAN+rVV10": {"highest_filled": -4.09, "lowest_empty": -3.88}, "HSE06-D3(BJ)": {"highest_filled": -4.01, "lowest_empty": -3.67}}, "dipole_e_Å": -0.32, "positions_Å": "Ga14 3.99 -0.22 21.64; Te26 3.99 1.28 19.33; Ga28 1.83 2.85 19.25; Ga29 6.16 2.85 19.25; Ga38 3.99 -0.20 17.11"}, {"state": "Te in the fourth atomic layer", "formula": "Ga₅₄As₅₃H₁₂Te", "forms_relaxed_by_dft": 3, "bonded_neighbours_Å": {"Te41": "Ga53 2.66, Ga45 2.67, Ga44 2.67, Ga29 2.71"}, "bader_charges_e": {"Te41": -0.56}, "moments_muB": {"cell": 1.0}, "gap_eV": {"r²SCAN+rVV10": 0.19, "HSE06-D3(BJ)": 0.32}, "band_edges_from_the_vacuum_eV": {"r²SCAN+rVV10": {"highest_filled": -4.12, "lowest_empty": -3.93}, "HSE06-D3(BJ)": {"highest_filled": -4.05, "lowest_empty": -3.73}}, "dipole_e_Å": -0.43, "positions_Å": "Ga29 5.99 2.57 19.49; Te41 5.99 4.14 17.28; Ga44 3.82 5.70 17.29; Ga45 8.16 5.70 17.29; Ga53 5.99 2.62 15.11"}, {"state": "Te in the sixth atomic layer", "formula": "Ga₅₄As₅₃H₁₂Te", "forms_relaxed_by_dft": 3, "bonded_neighbours_Å": {"Te65": "Ga77 2.65, Ga69 2.67, Ga68 2.67, Ga53 2.69"}, "bader_charges_e": {"Te65": -0.56}, "moments_muB": {"cell": 1.0}, "gap_eV": {"r²SCAN+rVV10": 0.16, "HSE06-D3(BJ)": 0.27}, "band_edges_from_the_vacuum_eV": {"r²SCAN+rVV10": {"highest_filled": -4.09, "lowest_empty": -3.93}, "HSE06-D3(BJ)": {"highest_filled": -4.01, "lowest_empty": -3.74}}, "dipole_e_Å": -0.7, "positions_Å": "Ga53 5.99 2.59 15.50; Te65 5.99 4.14 13.31; Ga68 3.82 5.70 13.29; Ga69 8.16 5.70 13.29; Ga77 5.99 2.61 11.14"}]}, "notes_on_the_results": {"doubts": ["In the deep reference the dopant's carrier is spread out, while with the dopant in some shallower sites it's trapped on one other atom. Those values include that trapping, which a hybrid tends to favour."]}, "run_times": ["r²SCAN+rVV10 relaxation in our DFT code, with the learned potential PET-MAD choosing the steps, 12 runs (120 atoms): 272 to 1,202 s each on 32 vCPUs (AMD EPYC, Intel Xeon).", "r²SCAN+rVV10 single point in our DFT code, with a search for lower electronic states, 12 runs (120 atoms): 180 to 594 s each on 32 vCPUs (AMD EPYC, Intel Xeon).", "rev-vdW-DF2 single point in our DFT code, with a search for lower electronic states, 5 runs (120 atoms): 135 to 572 s each on 32 vCPUs (AMD EPYC, Intel Xeon).", "RPBE single point in our DFT code, with a search for lower electronic states, 5 runs (120 atoms): 130 to 304 s each on 32 vCPUs (AMD EPYC, Intel Xeon).", "HSE06-D3(BJ) single point in our DFT code, with a search for lower electronic states, 2 runs (120 atoms): 552 to 840 s each on 60 vCPUs (AMD EPYC).", "r²SCAN+rVV10 single point in our DFT code, with a search for lower electronic states, 5 runs (120 atoms): 523 to 782 s each on 60 vCPUs (AMD EPYC).", "HSE06-D3(BJ) single point in our DFT code, with a search for lower electronic states, 3 runs (120 atoms): 36 to 40 s each on one H100."]}